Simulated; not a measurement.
{"formula": "Sr3YbRhO6", "space_group": "R-3c", "property": "band gap and magnetic moments under pressure", "method": {"name": "r²SCAN, from cells of slightly less and more volume with the shape and atoms relaxed, at 0 K", "program": "dft", "known_error": "In our tests of r²SCAN on nine mostly stiff crystals without moments, the gap's dE/d ln V was on average 1.0 eV from the measured one and its dE/dP 7 meV per GPa, though a soft crystal's error per GPa can be many times that, and those tests say nothing of a magnet's slopes."}, "notes": ["The values leave out spin–orbit coupling.", "The remaining notes are on the crystal's structure and ground state.", "r²SCAN binds trivalent Yb too weakly, by about 0.6 eV for each Yb atom beyond its usual error, and divalent YbCl₂ by 0.4, in our tests against measurement. It also puts Yb's filled 4f levels too high, which narrows the gap of a compound of divalent Yb or closes it.", "Beside the open 4f shell of trivalent Ce, Eu or Yb, the gap in r²SCAN usually opens at the 4f levels, and was 4 to 8 times too narrow in our tests on five oxides.", "r²SCAN can choose the wrong magnetic order, or give one to a crystal that really has none."], "caution": "Some of these results are doubtful; see the notes after them.", "structure": {"cell": {"a": 9.757, "c": 11.245}, "sites": [["Sr", "18e", 0.3692, 0, 0.25], ["Yb", "6a", 0, 0, 0.25], ["Rh", "6b", 0, 0, 0], ["O", "36f", 0.0228, 0.1781, 0.387]], "relaxed_in": "r²SCAN", "starting_structure": "a calculated one from the Materials Project"}, "values": {"gap_slope_with_pressure_meV_per_GPa": null, "gap_slope_with_log_volume_eV": null, "least_direct_gap_slope_with_log_volume_eV": null, "log_moment_slope_with_log_volume": null, "hydrostatic_bulk_modulus_GPa": null}, "ground_state": {"method": "r²SCAN", "program": "dft", "energy_above_hull_meV_per_atom": 0, "band_gap_eV": 0.6, "magnetic_order": "antiferromagnetic"}, "notes_on_the_results": {"notes": ["Under pressure the energy jumps in a strained cell, as it does where the electrons end in another state, so no slope is given.", "Its elastic constants didn't settle whether the structure is mechanically stable, and these results are for it with its symmetry kept."]}, "run_times": {"this_property": ["r²SCAN relaxation in a fixed cell, 3 runs (22 atoms, 128 k-points, spin-polarised): from 3.8 min (6 steps) to 13 min (4 steps) on 16 vCPUs (AMD EPYC), summing to 22 min."]}}